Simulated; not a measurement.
{"formula": "PbMoO4", "space_group": "I4_1/a", "property": "the elastic constants, and the bulk, shear and Young's moduli", "method": {"name": "small strains, starting from the crystal as relaxed in rev-vdW-DF2", "program": "VASP 6.6.1", "run_in": "rev-vdW-DF2", "as_run": ["VASP strained the relaxed crystal, in rev-vdW-DF2."], "in_general": "The cell is strained slightly along each independent direction, its atoms are relaxed, and the elastic constants are read from the stresses, in the ground state's own method and magnetic order. The moduli are Hill's means for a dense polycrystal at 0 K. They say how a perfect crystal gives at first, and nothing of when it yields or breaks. Our DFT code, VASP or ABINIT gives the forces and stresses, and our own scripts fit the constants to them. Outside our DFT code they also relax the atoms, and they correct VASP's stress for its cutoff."}, "notes": ["VASP strained the relaxed crystal, in rev-vdW-DF2."], "structure": {"origin_choice": 2, "cell": {"a": 5.464, "c": 12.127}, "sites": [["Pb", "4a", 0, 0.25, 0.125], ["Mo", "4b", 0, 0.25, 0.625], ["O", "16f", 0.1392, 0.0157, 0.7064]], "relaxed_in": "rev-vdW-DF2", "starting_structure": "a measured one from the Crystallography Open Database"}, "values": {"bulk_modulus_in_GPa": 72, "shear_modulus_in_GPa": 26, "Young's_modulus_in_GPa": 71}, "notes_on_the_results": {"notes": ["Elastic constants in GPa (atoms relaxed under strains of about 1%, x along a and y in the plane of a and b): C₁₁ = 110, C₁₂ = 67.2, C₁₃ = 52.0, C₃₃ = 93.6, C₄₄ = 26.6, C₆₆ = 39.8, C₁₆ = −12.3.", "A polycrystal, by Hill's mean: bulk modulus 72.2 GPa, shear modulus 26.5 GPa, Young's modulus 70.8 GPa, Poisson's ratio 0.34."]}, "run_times": {"this_calculation": ["The learned potential PET-OMat, finite-difference Hessian to precondition DFT's relaxation, 5 runs (12 atoms): 8 to 10 s each on 4 vCPUs (AMD EPYC), summing to 47 s.", "VASP, rev-vdW-DF2 relaxation in a fixed cell for the elastic constants, 5 runs (12 atoms, 128 k-points): from 65 s (1 step) to 18 min (5 steps) on 16 vCPUs, summing to 46 min.", "Together these used 12 vCPU-hours."]}}